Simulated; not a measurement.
{"formula": "C10H8I2N2Pd", "space_group": "C2/c", "property": "relaxed structure and formation energy", "method": {"name": "r²SCAN+rVV10", "program": "dft", "known_error": "On molecular and organic crystals with hydrogen in our tests, none with a Hubbard U, it put 14 formation energies 0.1 eV per atom below their measured enthalpies, and made volumes 5% too small, on average. Its competing phases and elements may have used any of our builds. Put on one zero, their energies agreed within 0.13 meV per atom in nine of ten, but about one magnetic run in fifty ended in another state."}, "notes": ["The values with spin–orbit coupling rest on a further run, with no atom moved. All the others leave it out.", "The hull is built from a list of measured and predicted phases of these elements, in the same method. Most of those were relaxed by a learned potential and then loosely by DFT, which in a few left the potential's cell as it was.", "In our tests the cohesive energies of 22 transition metals missed by 0.4 eV per atom on average, and a compound carries its elements' errors in proportion.", "The formation energy leaves out zero-point energy, which matters with so much hydrogen.", "The cohesive energy is relative to free atoms, and not to free molecules.", "An organic compound can lie far above the hull and still keep, since its bonds change only over high barriers.", "The groups are judged by their atoms' distances, and leave out bonds to metals.", "A label such as H1 counts that element's sites, in the structure's order.", "Our list of phases has no other structure of this formula, so none was compared."], "caution": "Some of these results are doubtful; see the notes after them.", "structure": {"cell": {"a": 16.967, "b": 9.809, "c": 7.356, "beta": 109.38}, "sites": [["N", "8f", 0.0759, 0.0302, 0.3801], ["H", "8f", 0.0545, 0.3121, 0.8583], ["H", "8f", 0.1782, 0.1388, 0.5467], ["H", "8f", 0.1947, 0.2975, 0.1023], ["H", "8f", 0.2607, 0.0668, 0.1934], ["Pd", "4e", 0, 0.1924, 0.25], ["C", "8f", 0.0414, 0.0941, 0.8226], ["C", "8f", 0.0833, 0.2135, 0.9015], ["C", "8f", 0.153, 0.0371, 0.509], ["C", "8f", 0.1623, 0.2052, 0.0378], ["C", "8f", 0.1984, 0.0781, 0.0901], ["I", "8f", 0.1012, 0.3831, 0.4351]], "relaxed_in": "r²SCAN+rVV10", "before_relaxation": {"source": "a measured one from the Crystallography Open Database", "space_group": "C2/c", "cell": {"a": 17.232, "b": 9.827, "c": 7.687, "beta": 111.44}, "sites": [["N", "8f", 0.0755, 0.0277, 0.3822], ["H", "8f", 0.0597, 0.2972, 0.8627], ["H", "8f", 0.1767, 0.1188, 0.5499], ["H", "8f", 0.1902, 0.2837, 0.0944], ["H", "8f", 0.2495, 0.0725, 0.1871], ["Pd", "4e", 0, 0.1902, 0.25], ["C", "8f", 0.0418, 0.0954, 0.8248], ["C", "8f", 0.084, 0.2128, 0.9029], ["C", "8f", 0.1524, 0.0339, 0.5132], ["C", "8f", 0.1617, 0.205, 0.0399], ["C", "8f", 0.1966, 0.0802, 0.0952], ["I", "8f", 0.1004, 0.379, 0.4305]]}}, "values": {"formation_energy_eV_per_atom": -0.036, "energy_above_hull_meV_per_atom": 225, "cohesive_energy_eV_per_atom": 4.94, "band_gap_eV": 1.79, "gap_is_direct": true, "least_direct_gap_eV": 1.79, "density_g_per_cm3": 2.97, "volume_Å3_per_atom": 12.55, "magnetic_order": "none", "formation_energy_with_spin_orbit_eV_per_atom": -0.034, "band_gap_with_spin_orbit_eV": 1.69, "least_direct_gap_with_spin_orbit_eV": 1.69, "covalent_groups_of_non_metals_per_formula_unit": {"C10H8N2": 1}, "dimensions_of_bonding": 0, "is_polar": false, "nearest_neighbours_Å": {"H–C": 1.08, "N–C": 1.34, "N–Pd": 2.07, "Pd–I": 2.6}, "neighbours": {"N": "2 C at 1.34 and 1.36 Å (119° apart) and 1 Pd at 2.07 Å", "H1, H2, H3 and H4": "1 C at 1.08 Å", "Pd": "2 N at 2.07 Å (80° apart) and 2 I at 2.60 Å [PdN₂I₂ square, angles 80 to 96°]", "C1": "1 N at 1.36 Å and 2 C at 1.39 and 1.46 Å", "C2, C4 and C5": "1 H at 1.08 Å and 2 C at 1.39 Å (C–C–C 119°)", "C3": "1 H at 1.08 Å, 1 N at 1.34 Å and 1 C at 1.39 Å (N–C–C 122°)", "I": "1 Pd at 2.60 Å"}, "shortest_distances_of_other_pairs_Å": {"Pd–C": 2.9}, "lowest_mixture_of_other_formulas": [{"formula": "NH4I", "space_group": "P4/nmm", "share_of_atoms": 0.522, "formation_energy_eV_per_atom": -0.499, "structure_is_from": "the Materials Project"}, {"formula": "C", "share_of_atoms": 0.435}, {"formula": "Pd", "share_of_atoms": 0.043}], "energy_above_that_mixture_meV_per_atom": 225}, "measured": ["Measured at an unlisted temperature: a = 17.232 Å, b = 9.827 Å, c = 7.687 Å and β = 111.44° (Ha, Acta Crystallographica E, 2009; COD 2224323). The relaxed volume is 4.7% smaller. In the measured cell, the relaxed fractional coordinates put every atom but H within 0.07 Å of its measured place, and every H within 0.21 Å. A measured place of H is often rough, above all where it was found with X-rays, which hardly see H and put it too near the atom that it is bonded to.", "Measured: volume 13.17 Å³/atom (293 K, diffraction)."], "notes_on_the_results": {"notes": ["DFT reaches this structure both by itself and after a learned potential has taken the relaxation's first steps. No distortion of lower symmetry was looked for, except any that an order of spins or orbitals brings, so the crystal may be unstable against one.", "The strongest bonds, judged by their lengths, form separate PdC₁₀N₂H₈I₂ groups, and the shortest contact between those is H–H at 2.83 Å. Between atoms other than H it is Pd–C at 3.32 Å.", "The formation energy is relative to N₂ molecules, H₂ molecules, fcc Pd (ferromagnetic in r²SCAN+rVV10, unlike the real metal; the moments lower that metal by about 10 meV per Pd atom), graphite and solid I₂.", "No moments survive from a start with parallel spins.", "The band gap is direct, at Γ. The valence bands are as high at a point near k = (0, 0.23, 0), to within 0.01 eV. Here k is in the reciprocal axes of the conventional cell.", "In our tests on crystals of molecules, so narrow a gap in r²SCAN+rVV10 was typically 25 to 40% narrower than HSE06's."]}, "run_times": {"relaxation_and_ground_state": ["The learned potential PET-MAD, first guess at the structure, which DFT may not use (46 atoms): 21 s on 4 vCPUs (AMD EPYC).", "r²SCAN+rVV10 single point, 3 runs (46 atoms): from 14 s (12 k-points) to 27 s (24 k-points, spin-polarised) on 16 vCPUs (Intel Xeon), summing to 67 s.", "r²SCAN+rVV10 relaxation, 5 runs (46 atoms): from 15 s (12 k-points, 7 steps) to 53 s (24 k-points, 12 steps) on 16 vCPUs, summing to 2.1 min.", "r²SCAN+rVV10 single point with band energies, 2 runs (46 atoms, 24 k-points): 10 s (bands at 37 k-points) and 16 s (bands at 67 k-points) on 16 vCPUs (AMD EPYC).", "r²SCAN+rVV10+SOC single point with band energies (46 atoms, 12 k-points, bands at 13 k-points): 32 s on 16 vCPUs (Intel Xeon).", "Together these used 68 vCPU-minutes."]}}